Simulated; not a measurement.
{"property": "the formation energy and dipole of a step, from a vicinal face", "crystal": "bcc Mo", "terrace": "(110)", "step": "the step along [1-11]", "vicinal_face": "(4 3 -1)", "PBEsol_sizes_ang": {"terraces' width": 8.94, "step's period": 2.71, "step's height": 2.21}, "series": ["The step along [1-11] on Mo(110), by the terraces' width", "The step along [1-11] between (110) terraces, on the (4 3 -1) faces of bcc crystals, by the crystal"], "method": "Plane-wave PAW DFT in VASP 6.6.1, in r²SCAN+rVV10, PBEsol, RPBE and LDA, with the dataset Mo_pv (made for PBE), a cutoff of 400 eV and 0.3 eV of first-order Methfessel–Paxton smearing, from which the energies are extrapolated to none. In rVV10, b is 11.95. PBEsol relaxed the atoms, keeping their symmetry, until no force passed 0.009 eV/Å, with rough real-space projectors and 29 k-points in the whole zone. Each method's energy is a single point on that structure, stretched to the method's own bulk lattice, on 152 k-points in PBEsol and as dense a mesh in the others. Each slab's energy includes a small correction for the truncation of its Ewald sum. The runs have no spin. There is no spin–orbit, zero-point or thermal term. No reconstruction was tried, though some real faces and edges have one.", "definitions": "A vicinal face is a regular staircase of terraces and steps, each one layer high. The step's energy is the face's energy less that of its terraces, for each period or length of step, so it includes the steps' interaction at this spacing. The terraces' part is read from a straight line through the energies of relaxed flat slabs of 4 to 12 layers, whose single points have 1525 k-points, at as many Mo atoms for the area projected on the terrace. That fit, and the mean that gives the terrace's work function, weight the thicker slabs more. The dipole is the fall in the work function from the flat terrace's, times the face's area for each period of step and the vacuum's permittivity, and is positive with its positive end outward. Each slab was cut from the bulk crystal with a centre of inversion, so that its two faces are alike, and no atom is held. Lengths are in Å, and atoms are listed from the outermost in. Neighbours are those within 3.25 Å as cut. An atom's move and the mean change in its distances to them are from the slab as cut. Its d centre is the mean energy of its filled d states, relative to the Fermi level.", "known_errors": "This method missed our check against 13 measured step energies, some of which are free energies at high temperature. r²SCAN+rVV10's median error was 17% (PBEsol 11%, LDA 14%, RPBE 41%), within our mark of 20%, but only 61% of clearly different pairs came in the right order, where we asked for 80%. Its eight values on Cu, Ag, Pt and Pb were all within 20%, and two on TiN(100) within 31%. On Nb(110) it was five times the measured value, whose surface probably held oxygen. Its dipoles were 28% under the measured one on Cu(111), and 76% under on Pt(111). In PBEsol tests, steps' energies on Cu(111), Cu(100), Ru(0001), Mo(110) and Ir(111) stayed within ±1.5% in slabs 16 to 24 Å thick. Al's were up to 17% higher at 18 Å than at 24 Å with a denser k-mesh and wider smearing, and their dipoles were up to 3.5 times as large, or of the other sign. From 24 to 36 Å, four of Al's then stayed within ±3%, though their dipoles still moved by 10 to 28%. One on Ir(110) varied by ±9% from 18 to 30 Å, one on Pb(100) by ±10% from 18 to 24 Å, and one on Pb(111) by ±13% from 18 to 36 Å. On wide terraces of Cu and Ag, a k-mesh 1.7 times as dense each way moved them by 1 to 3%. Relaxing in each method moved those on Cu, Ru, Mo and TiN(100) by at most 0.5%. None of 13 steps found a lower structure when shaken in a cell twice as long.", "step_energy_meV_per_period": {"r²SCAN+rVV10": 476, "PBEsol": 450, "RPBE": 385, "LDA": 454}, "step_energy_meV_per_ang": {"r²SCAN+rVV10": 174.5, "PBEsol": 166.2, "RPBE": 140.1, "LDA": 168.3}, "agreement": "The methods agree on its sign, and their range is 21% of their mean.", "changes_in_PBEsol's_energy_per_period_in_numerical_checks": {"a slab about 13 Å thick in place of 18": "+18 meV (4%)", "a k-mesh about 1.25 times as coarse each way": "+3 meV (1%)", "the two flat slabs of the nearest thicknesses in place of the line through all": "-1 meV (0%)"}, "trial_with_spin": "In r²SCAN+rVV10, on the relaxation's k-mesh and begun with 1 μB on each transition-metal atom, the thinner slab kept no moment over 0.05 μB.", "vicinal_face's_surface_energy_J_per_m2": {"r²SCAN+rVV10": 3.56, "PBEsol": 3.333, "RPBE": 2.806, "LDA": 3.43}, "vicinal_face's_work_function_eV": {"r²SCAN+rVV10": 4.43, "PBEsol": 4.41, "RPBE": 4.15, "LDA": 4.61}, "step_dipole_debye_per_period": {"r²SCAN+rVV10": 0.173, "PBEsol": 0.161, "RPBE": 0.156, "LDA": 0.154}, "change_in_PBEsol's_dipole_on_the_thinner_slab": "-0.002 debye (1%)", "in_PBEsol": {"missing_neighbours_per_period_beyond_the_terraces'": 2.0, "estimate_from_the_terrace's_energy_and_square_roots_of_neighbour_counts_meV_per_period": 752, "fall_in_the_step's_energy_by_relaxation_meV_per_period": 162, "slab": {"face": "(4 3 -1)", "atoms": {"Mo": 28}, "thickness_in_the_terrace's_layers": 8.0, "cell_ang": [[2.709, 0.0, 0.0], [-0.903, 9.209, 0.0], [0.0, 0.0, 28.6]], "upper_face's_atoms_that_lack_neighbours": ["Mo at 1.36 5.78 22.39; 8 neighbours; moved by +0.00 -0.06 -0.20; bonds -2.9%; d centre -2.21 eV", "Mo at 0.49 3.37 21.86; 10 neighbours; moved by +0.04 +0.01 -0.11; bonds -1.6%; d centre -2.40 eV", "Mo at 2.26 0.89 21.28; 10 neighbours; moved by +0.00 +0.01 -0.07; bonds -1.2%; d centre -2.32 eV", "Mo at 0.47 7.64 20.78; 12 neighbours; moved by +0.01 +0.02 +0.04; bonds -0.5%; d centre -2.54 eV"]}}, "terrace's_surface_energy_J_per_m2": {"r²SCAN+rVV10": 3.357, "PBEsol": 3.135, "RPBE": 2.643, "LDA": 3.23}, "terrace's_work_function_eV": {"r²SCAN+rVV10": 4.69, "PBEsol": 4.66, "RPBE": 4.38, "LDA": 4.85}, "bulk_lattices_ang": {"r²SCAN+rVV10": {"a": 3.149}, "PBEsol": {"a": 3.128}, "RPBE": {"a": 3.174}, "LDA": {"a": 3.113}}, "run_times": ["r²SCAN+rVV10 fit of a bulk lattice, in VASP (1 atoms): 108 s on 16 vCPUs (AMD EPYC).", "PBEsol fit of a bulk lattice, in VASP (1 atoms): 34 s on 16 vCPUs (AMD EPYC).", "RPBE fit of a bulk lattice, in VASP (1 atoms): 27 s on 16 vCPUs (Intel Xeon).", "LDA fit of a bulk lattice, in VASP (1 atoms): 26 s on 16 vCPUs (Intel Xeon).", "PBEsol relaxation of a slab, in VASP, 11 runs (4 to 28 atoms): 90 to 2,325 s each on 16 vCPUs (AMD EPYC).", "r²SCAN+rVV10 single point of a slab, in VASP, 11 runs (4 to 28 atoms): 275 to 3,485 s each on 16 vCPUs (AMD EPYC).", "PBEsol single point of a slab, in VASP, 12 runs (4 to 28 atoms): 87 to 1,439 s each on 16 vCPUs (AMD EPYC, Intel Xeon).", "RPBE single point of a slab, in VASP, 10 runs (4 to 28 atoms): 123 to 2,354 s each on 16 vCPUs (AMD EPYC, Intel Xeon).", "LDA single point of a slab, in VASP, 10 runs (4 to 28 atoms): 108 to 2,519 s each on 16 vCPUs (AMD EPYC, Intel Xeon)."]}